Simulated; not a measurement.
{"subject": "Diffusion of one Cu adatom at a close-packed step of Ni(100)", "series": ["Adatoms at a close-packed step of Ni(100), in which the adatom changes", "Cu adatoms at a close-packed step of metals' fcc (100) faces, in which the substrate's metal changes"], "substrate": "The cell has Ni₈₀ and one adatom, in 10.05 × 11.51 Å at 84°, and is 23.3 Å high. It was cut from the fcc crystal (a = 3.554 Å in RPBE), with close-packed rows along x, and its lowest 40 atoms are held. The slab is the vicinal (9 1 1) face, whose straight steps have no kinks and lie only four or five rows apart. In RPBE the slab's moments of over 0.3 μB are all parallel. The clean slab was relaxed in each semilocal method, also from one random shake, which found nothing lower by over 0.02 eV. No other reconstruction was tried, whatever the real face does.", "method": {"RPBE": "Plane-wave PAW in the DFT code, with a cutoff of 420 eV (the middle of a smooth one), 3 × 3 k-points centred on Γ, Gaussian smearing of 0.15 eV extrapolated to zero, and a dipole correction. Spin is collinear, with a free moment. Each site and saddle is converged to 0.03 eV/Å on DFT's own forces, and each saddle's DFT curvature along its path is negative or nearly zero, unless a doubt says otherwise. Forces had an SCF tolerance of 1e-6 eV an atom, which is looser than the default. Each energy had the default, and the program's search for lower electronic states. In a magnetic slab that search keeps the order of the slab's moments.", "r²SCAN+rVV10": "Converged in the same way at its own lattice constant (-2.5%), with a cutoff of 510 eV. Its points began at RPBE's, and it had no search of its own for other sites or paths.", "search": "The learned potential PET-OMat-S v1.0.0, corrected to this case's 28 RPBE points, proposed the structures. From 18 unlike places it found 4 sites and traced 6 paths between sites, and 1 exchange with one surface atom, of which DFT followed the lowest if it came within about 0.6 eV of the hops. Every energy here is DFT's, but which sites a saddle joins, and the stability of each point in other directions, rest on that corrected potential.", "left_out": "The energies have no zero-point or thermal part, and no spin–orbit coupling. The cell is neutral, and the surface has no defects but those named."}, "known_errors": ["Against 5 measured barriers along steps, r²SCAN+rVV10's median error is 35% (0.27 eV), and against 10 measured Ehrlich–Schwoebel barriers it is 0.15 eV (120% of their mean size), with 0.68 eV the worst. PBEsol's are 39% and 136%, and RPBE's 30% and 98%. Always guessing the median measured value would err by 18% and 0.05 eV (44%), so both miss our marks. It was noticed afterwards that one measured descent probably counts from a trap at the step's brink. Counted so, r²SCAN+rVV10's median error falls to 0.10 eV (85%), which still misses. Real steps have kinks, at which descent can be easier. On flat faces, mostly of metals, r²SCAN+rVV10's barriers have a median error of 26% against 87 measurements, which misses our mark of 20%.", "Against 26 measured adsorption energies of metal atoms, nearly all on metals, r²SCAN+rVV10's median error is 26% (0.53 eV; always guessing the measured median gives 15%), and it binds too strongly in 21. That misses our mark of 10%.", "A harder search from other starts, begun on another potential, was made for 7 random cases of this sort (1 slower one had not ended, and may do worse). It changed none of 27 barriers by over 0.03 eV, and 1 more had a value in only one of the searches. Rearranged structures are only met by chance, and it met one over 0.1 eV below the usual search's lowest in none of those cases.", "In 4 random cases at steps, one more layer with a finer k-mesh and more vacuum changed barriers by a mean of 0.02 eV (4% of their mean size) and at most 0.05 eV, and adsorption energies by a mean of 0.01 eV (1% or less of their mean size) and at most 0.01 eV. It changed one case's Ehrlich–Schwoebel barriers by more, from +0.09 to -0.06 eV by a hop, and from -0.07 to -0.16 by exchange. Wider terraces weren't tried. "], "meanings": "An adsorption energy is from the clean slab and the free atom, and is negative where the atom binds. The terrace's hop runs along the step, between the first and second rows behind the edge's own. A barrier for descending counts from the lowest site at the brink, or from the terrace's if the brink has none. An Ehrlich–Schwoebel barrier is the descent's saddle less that of the terrace's hop. In an exchange the adatom takes the place of an atom of the edge, and pushes it out to the step's foot. Exchange on the terrace and along the foot isn't covered, though on some (100) faces it is the terrace's easier move.", "energies_eV": {"barrier for hopping on the terrace": {"RPBE": 0.482, "r²SCAN+rVV10": 0.581}, "barrier for hopping along the step's foot": {"RPBE": 0.292, "r²SCAN+rVV10": 0.403}, "barrier for descending by a hop": {"RPBE": 0.67, "r²SCAN+rVV10": 1.019}, "Ehrlich–Schwoebel barrier, by a hop": {"RPBE": 0.183, "r²SCAN+rVV10": 0.482}, "barrier for descending by exchange": {"RPBE": 0.937, "r²SCAN+rVV10": 1.036}, "Ehrlich–Schwoebel barrier, by exchange": {"RPBE": 0.45, "r²SCAN+rVV10": 0.5}, "energy at the step's foot, from the terrace": {"RPBE": -0.323, "r²SCAN+rVV10": -0.359}, "adsorption energy at the step's foot": {"RPBE": -3.1, "r²SCAN+rVV10": -4.065}}, "rates_per_second": {"about": "At 25, 100, 250 and 400 °C, for crossing one copy of that saddle from the site that its barrier counts from, by transition-state theory with no tunnelling or recrossing. Every method takes RPBE's prefactors, which treat the adatom alone, on a held slab, as a quantum harmonic oscillator. The prefactors haven't been checked against measurements, and an error of 0.1 eV in a barrier changes a rate 49-fold at 25 °C and 5.6-fold at 400 °C.", "hopping on the terrace": {"prefactor": "3.1e12, 3.1e12, 3.1e12, 3.1e12 (from vibrations of 3.2, 3.3 and 4.8 THz at the site, and 3.2 and 5.2 THz across the saddle)", "RPBE": "2.2e4, 9.6e5, 7.0e7, 7.6e8", "r²SCAN+rVV10": "4.7e2, 4.4e4, 7.8e6, 1.4e8"}, "hopping along the step's foot": {"prefactor": "3.6e12, 3.6e12, 3.6e12, 3.6e12 (from vibrations of 3.0, 3.8 and 4.9 THz at the site, and 3.0 and 5.3 THz across the saddle)", "RPBE": "4.2e7, 4.1e8, 5.5e9, 2.3e10", "r²SCAN+rVV10": "5.5e5, 1.3e7, 4.7e8, 3.4e9"}, "descending by a hop": {"prefactor": "3.3e12, 3.3e12, 3.3e12, 3.3e12 (from vibrations of 3.2, 3.2 and 4.8 THz at the site, and 3.0 and 5.1 THz across the saddle)", "RPBE": "1.6e1, 3.0e3, 1.2e6, 3.2e7", "r²SCAN+rVV10": "2.0e-5, 5.8e-2, 5.1e2, 7.8e4"}, "descending by exchange": {"prefactor": "3.1e12, 3.1e12, 3.1e12, 3.1e12 (assumed to be that for hopping on the terrace, so these rates may be tenfold off or more)", "RPBE": "4.5e-4, 6.9e-1, 2.9e3, 3.0e5", "r²SCAN+rVV10": "9.6e-6, 3.2e-2, 3.2e2, 5.4e4"}}, "sites_and_saddles_in_RPBE": {"terrace site": {"nearest_neighbours_A": "3 Ni at 2.45, 1 Ni at 2.46", "distance_beyond_the_edge's_row_A": -3.71, "height_over_the_edge's_row_A": 1.74, "most_displaced_atom_of_the_slab": "Ni, by 0.03 Å", "adatom's_Bader_charge_e": 0.02, "adatom's_Hirshfeld_moment_muB_along_the_top_layer's": 0.01, "change_in_the_work_function_eV": -0.19, "atoms_around_the_adatom_A": "Cu 0.00 0.00 0.00; Ni -1.27 1.50 -1.46; Ni 1.28 1.49 -1.46; Ni -1.27 -1.01 -1.84; Ni 1.28 -1.01 -1.84; Ni 0.01 0.50 -3.35"}, "saddle on the terrace": {"energy_over_the_terrace_site_eV": 0.482, "nearest_neighbours_A": "2 Ni at 2.34", "distance_beyond_the_edge's_row_A": -3.71, "height_over_the_edge's_row_A": 1.97, "most_displaced_atom_of_the_slab": "Ni, by 0.05 Å", "adatom's_Bader_charge_e": 0.05, "adatom's_Hirshfeld_moment_muB_along_the_top_layer's": 0.02, "change_in_the_work_function_eV": -0.27, "adatom's_rough_share_of_the_motion_along_the_path": 0.97, "atoms_around_the_adatom_A": "Cu 0.00 0.00 0.00; Ni 0.00 1.57 -1.74; Ni 0.00 -0.99 -2.12; Ni 2.50 1.51 -1.69; Ni -2.50 1.51 -1.69; Ni -2.50 -0.95 -2.06; Ni 2.50 -0.96 -2.06; Ni 1.26 0.54 -3.60; Ni -1.26 0.54 -3.60"}, "site at the brink": {"energy_over_the_terrace_site_eV": -0.005, "nearest_neighbours_A": "2 Ni at 2.45, 2 Ni at 2.46", "distance_beyond_the_edge's_row_A": -1.21, "height_over_the_edge's_row_A": 1.71, "most_displaced_atom_of_the_slab": "Ni, by 0.03 Å", "adatom's_Bader_charge_e": 0.0, "adatom's_Hirshfeld_moment_muB_along_the_top_layer's": 0.01, "change_in_the_work_function_eV": -0.19, "atoms_around_the_adatom_A": "Cu 0.00 0.00 0.00; Ni -1.27 -1.02 -1.83; Ni -1.26 1.48 -1.50; Ni 1.28 -1.01 -1.83; Ni 1.28 1.48 -1.49; Ni 0.01 0.51 -3.35"}, "saddle of the descent by a hop": {"energy_over_the_terrace_site_eV": 0.664, "nearest_neighbours_A": "2 Ni at 2.36", "distance_beyond_the_edge's_row_A": 0.67, "height_over_the_edge's_row_A": 1.87, "most_displaced_atom_of_the_slab": "Ni, by 0.03 Å", "adatom's_Bader_charge_e": 0.02, "adatom's_Hirshfeld_moment_muB_along_the_top_layer's": 0.03, "change_in_the_work_function_eV": -0.26, "adatom's_rough_share_of_the_motion_along_the_path": 0.99, "atoms_around_the_adatom_A": "Cu 0.00 0.00 0.00; Ni -1.28 -0.37 -1.94; Ni 1.28 -0.37 -1.94; Ni 0.00 1.20 -3.32; Ni -1.26 -2.82 -2.29; Ni 1.26 -2.82 -2.29; Ni 0.00 -1.32 -3.80"}, "saddle of the descent by exchange": {"energy_over_the_terrace_site_eV": 0.932, "nearest_neighbours_A": "1 Ni at 2.32, 1 Ni at 2.37, 1 Ni at 2.39, 1 Ni at 2.65", "distance_beyond_the_edge's_row_A": -0.79, "height_over_the_edge's_row_A": 1.2, "most_displaced_atom_of_the_slab": "Ni, by 1.27 Å, with its neighbours 1 Ni at 2.32, 1 Ni at 2.33, 1 Cu at 2.37, 1 Ni at 2.63 Å", "adatom's_Bader_charge_e": -0.01, "adatom's_Hirshfeld_moment_muB_along_the_top_layer's": 0.02, "change_in_the_work_function_eV": -0.1, "adatom's_rough_share_of_the_motion_along_the_path": 0.47, "atoms_around_the_adatom_A": "Cu 0.00 0.00 0.00; Ni -0.77 -1.65 -1.44; Ni -0.72 2.17 -0.64; Ni 1.85 1.09 -1.05; Ni 1.77 -1.44 -1.34; Ni 0.52 0.04 -2.83; Ni -3.05 1.02 -1.03; Ni -1.93 0.02 -2.89; Ni 0.60 2.54 -2.54; Ni -3.23 -1.47 -1.41; Ni -1.95 2.54 -2.57; Ni 0.56 -2.47 -3.29"}, "site at the step's foot": {"energy_over_the_terrace_site_eV": -0.323, "nearest_neighbours_A": "2 Ni at 2.45, 1 Ni at 2.51, 2 Ni at 2.52", "distance_beyond_the_edge's_row_A": 2.52, "height_over_the_edge's_row_A": 0.06, "most_displaced_atom_of_the_slab": "Ni, by 0.04 Å", "adatom's_Bader_charge_e": 0.04, "adatom's_Hirshfeld_moment_muB_along_the_top_layer's": 0.01, "change_in_the_work_function_eV": -0.08, "atoms_around_the_adatom_A": "Cu 0.00 0.00 0.00; Ni -1.29 -0.92 -1.87; Ni 1.29 -0.92 -1.87; Ni 0.00 -2.47 -0.44; Ni 1.26 1.57 -1.52; Ni -1.26 1.57 -1.52; Ni 0.00 0.58 -3.43; Ni -2.51 -2.47 -0.44; Ni 2.51 -2.47 -0.44"}, "saddle along the step's foot": {"energy_over_the_terrace_site_eV": -0.031, "nearest_neighbours_A": "1 Ni at 2.33, 1 Ni at 2.55, 1 Ni at 2.56, 1 Ni at 2.58", "distance_beyond_the_edge's_row_A": 2.27, "height_over_the_edge's_row_A": 0.36, "most_displaced_atom_of_the_slab": "Ni, by 0.14 Å", "adatom's_Bader_charge_e": 0.05, "adatom's_Hirshfeld_moment_muB_along_the_top_layer's": 0.01, "change_in_the_work_function_eV": -0.1, "adatom's_rough_share_of_the_motion_along_the_path": 0.95, "atoms_around_the_adatom_A": "Cu 0.00 0.00 0.00; Ni -0.02 -0.66 -2.24; Ni -0.02 1.83 -1.78; Ni 1.22 -2.15 -0.69; Ni -1.25 -2.14 -0.69; Ni 2.50 -0.60 -2.09; Ni -2.53 -0.60 -2.09; Ni 2.49 1.86 -1.79; Ni -2.52 1.85 -1.79; Ni 1.25 0.88 -3.70; Ni -1.28 0.88 -3.70; Ni -0.02 -3.14 -2.57"}}, "clean_surface": {"work_function_eV": {"RPBE": 4.63, "r²SCAN+rVV10": 4.88}, "largest_Hirshfeld_moment_of_an_atom_muB": {"RPBE": 0.78, "r²SCAN+rVV10": 0.92}}, "free_atom": {"moment_muB": {"RPBE": 1.0, "r²SCAN+rVV10": 1.0}}, "run_times": ["r²SCAN+rVV10 relaxation of a bulk metal in the DFT code (1 atoms): 9 s on 8 vCPUs (AMD EPYC).", "r²SCAN+rVV10 relaxation of a clean slab (80 atoms): 1,338 s on 16 vCPUs (Intel Xeon).", "RPBE relaxation of a bulk metal in the DFT code (1 atoms): 8 s on 8 vCPUs (AMD EPYC).", "RPBE relaxation of a clean slab, 2 runs (80 atoms): 109 to 387 s each on 16 vCPUs (Intel Xeon 6975P-C).", "search for sites and paths on the learned potential PET-OMat-S v1.0.0 (81 atoms): 110 s on 8 vCPUs (Intel Xeon).", "RPBE single points that steer the search in the DFT code, 6 runs (81 atoms): 12 to 20 s each on one H100.", "search for sites and paths on the learned potential PET-OMat-S v1.0.0, corrected to the DFT points so far, 3 runs (81 atoms): 98 to 223 s each on 8 vCPUs (AMD EPYC, Intel Xeon).", "RPBE points that settle a minimum, and its search for lower states, in the DFT code, 3 runs (81 atoms): 32 to 37 s each on one H100.", "RPBE points that settle a saddle, and its search for lower states, in the DFT code, 4 runs (81 atoms): 32 to 43 s each on one H100.", "RPBE single point of a clean slab, with the search for lower states, in the DFT code (80 atoms): 491 s on 16 vCPUs (AMD EPYC 9755).", "RPBE states of a free atom in the DFT code (1 atoms): 11 s on 8 vCPUs (AMD EPYC).", "RPBE single points for the adatom's vibrations in the DFT code, 6 runs (81 atoms): 29 to 36 s each on one H100.", "r²SCAN+rVV10 single point of a clean slab, with the search for lower states, in the DFT code (80 atoms): 1,713 s on 16 vCPUs (Intel Xeon).", "r²SCAN+rVV10 states of a free atom in the DFT code (1 atoms): 30 s on 8 vCPUs (AMD EPYC).", "r²SCAN+rVV10 points that settle a minimum, and its search for lower states, in the DFT code, 3 runs (81 atoms): 53 to 76 s each on one H100.", "r²SCAN+rVV10 points that settle a saddle, and its search for lower states, in the DFT code, 4 runs (81 atoms): 59 to 98 s each on one H100."]}